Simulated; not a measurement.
{"film": "amorphous In–Ga–Zn oxide (In:Ga:Zn = 3:2:1)", "defect": "one added H", "method": "Plane-wave PAW DFT in VASP 6.6.1, with the potentials In_d, Ga_d_GW, Zn, O and H, at 450 eV, in a periodic amorphous cell of about 72 metal atoms, made self-consistent at the one k-point (¼, ¼, ¼). Each run begins with a rough one in PBEsol, which in a charged cell gives a BRMIX warning, as it starts from neutral atoms. Every run is a single point at a structure that r²SCAN relaxed in our DFT code, in a cell that a learned potential had quenched. A defect's structure is a minimum from a search about one site. It needn't be the lowest there, nor its charge the stable one. The cell has one defect for about 100 O, and a uniform background cancels any charge. Its O are matched to the perfect film's by the least movement, which also names any vacant site, and a distance from the defect is from the nearest of that site and its H. r²SCAN and LAK are meta-GGAs, and HSE06 is a screened hybrid. A quadrupole coupling, as NMR sees it, is C_Q = eQV_zz/h, where V_zz is the largest principal value in size of the electric field gradient at the nucleus, with the atoms at rest and no spin. η is that tensor's asymmetry, from 0 to 1, and near 1 the sign of C_Q means little. Q is 2.85783 for ²H, −25.58 for ¹⁷O, 772 for ¹¹⁵In, 107 for ⁷¹Ga and 122 for ⁶⁷Zn, in mb (Pyykkö, Mol. Phys. 116, 1328, 2018), the last good to 8%. The cores are frozen, so their polarisation is left out. The atoms described are any H, any hydroxyl's O, the nearest metal to any H on metal and, where electrons are trapped, the nearby metal or pair of metals whose spheres gain most s electrons in r²SCAN. Beside an H, those must also match the metals that hold the electrons in our DFT code. If that leaves no O or no metal, the most changed one is added, which is that within 4 Å whose 1s level the defect moves most, up or down. In, Ga and Zn count as bonded to O within 2.65, 2.35 and 2.5 Å, and to H within 2.45, 2.2 and 2.25, and H to O within 1.3.", "film's_making": "The film is modelled by 8 cubic, periodic and stoichiometric cells of 174 atoms, with no surface and no hydrogen of their own. A learned potential cooled each from a melt, at 10 K/ps from 1,900 to 700 K, at no pressure. r²SCAN relaxed the cells to zero pressure, though a cube keeps a shear stress of about 1 GPa, and aged them: it put a vacancy (neutral, and +2) or a proton at each O, or a hydride beside each metal atom, relaxed, undid that and relaxed again, and kept any form that was over 0.04 eV lower with no O–O or metal–metal bond. A wider search can still find lower ones. A sputtered or ALD film isn't made so, and its structure may differ.", "known_errors": "Against PySCF's r²SCAN with all electrons in 11 small molecules, the gradients at In, Ga and Zn were on average 10 to 12% too small with the usual potentials, and 2 to 4% with semicore ones, which free the next s and p shells. With either they were about 4% too small at O, and 3% too large at H. In four cells of amorphous InGaZnO₄, semicore potentials raised In's by 10%, Ga's by 9% and Zn's by 4%. No value here is corrected for that. In five defects' cells with the usual potentials, a cutoff of 600 eV or four k-points moved an element's in r²SCAN by under 1% on average. No larger cell was tried, and no second code has repeated a film.", "lab_check": "Against seven measured couplings of Zn, Ga and O in crystalline oxides and hydroxides, r²SCAN's median miss was 20%, which misses our bar of 15%, LAK's 20% and HSE06's 18%. r²SCAN's were 20 to 26% too small at three Ga, 43% at the one Zn, and up to 17% too large at three O. With semicore potentials, which we tried afterwards, its median miss was 18%. We found none at In or H, or in a film.", "series": "Quadrupole couplings: added H atoms in amorphous In–Ga–Zn oxide (In:Ga:Zn = 3:2:1)", "cell": {"name": "cell 5, site 73", "atoms_with_no_defect": "In36 Ga24 Zn12 O102", "side_Å": 12.98, "film's_density_g/cm³": 6.15}, "charge": "−1", "hydrogen_is": "H on metal", "atoms_within_4_Å_of_the_defect_or_described_below,_by_their_numbers_in_this_cell,_xyz_in_Å": "H 174: 0.00 0.00 0.00; Ga 42: 1.19 0.88 -0.53; Zn 62: -1.72 0.59 0.06; O 105: -1.64 -1.55 0.39; O 146: 0.51 0.56 2.45; O 142: 0.98 0.82 -2.34; O 93: 2.75 0.37 0.31; O 73: 1.05 2.62 0.04; O 160: -1.90 1.09 -1.81; Ga 37: -0.35 -2.88 0.33; O 167: 1.38 -2.52 0.86; O 97: -1.49 2.44 0.91; Ga 53: 2.35 0.49 2.17; In 1: 0.33 2.71 2.02; Ga 40: -0.58 1.70 -2.89; O 156: 0.11 -3.24 -1.47; Zn 65: 2.23 -2.81 -0.99; O 134: -3.59 0.59 0.89; In 35: -0.70 -0.49 3.82; Ga 43: -3.26 -2.29 -0.02", "about_this_form": ["This form came from a search for H on metal, which usually isn't the lowest at this charge: in r²SCAN a hydroxyl beside a metal–metal bond is often lower."], "nuclei": [{"nucleus": "²H of atom 174", "is": "an H on metal", "neighbours_(and_how_many_O_each_metal_has)": "Ga at 1.57 Å (3 O), Zn at 1.82 Å (4 O); nearest O at 2.29 and 2.56 Å", "C_Q_MHz": {"r²SCAN": 0.079, "LAK": 0.082, "HSE06": 0.079}, "η": {"r²SCAN": 0.3, "LAK": 0.3, "HSE06": 0.32}}, {"nucleus": "¹⁷O of atom 156", "is": "the most changed O within 4 Å", "neighbours_(and_how_many_O_each_metal_has)": "Ga at 1.88 Å (4 O), Ga at 1.95 Å (5 O), In at 2.18 Å (6 O), Zn at 2.22 Å (5 O)", "from_the_defect_Å": 3.56, "in_the_perfect_film": "Ga at 1.91 Å (4 O), Ga at 1.91 Å (4 O), In at 2.18 Å (6 O), Zn at 2.30 Å (5 O)", "moved_from_there_Å": 0.12, "in_the_perfect_film_in_r²SCAN": {"C_Q_MHz": -3.59, "η": 0.94}, "C_Q_MHz": {"r²SCAN": 3.6, "LAK": 3.43, "HSE06": 3.75}, "η": {"r²SCAN": 0.68, "LAK": 0.66, "HSE06": 0.68}}, {"nucleus": "⁷¹Ga of atom 42", "is": "the nearest metal to an H on metal", "neighbours": "O at 1.83, 1.83 and 1.84 Å; H at 1.57 Å; nearest metal Ga at 2.96 Å", "from_the_defect_Å": 1.57, "in_the_perfect_film": "O at 1.81, 1.83, 1.84 and 1.87 Å; nearest metal In at 2.87 Å", "moved_from_there_Å": 1.18, "in_the_perfect_film_in_r²SCAN": {"C_Q_MHz": 13.4, "η": 0.76}, "C_Q_MHz": {"r²SCAN": -12.0, "LAK": -11.9, "HSE06": -12.1}, "η": {"r²SCAN": 0.77, "LAK": 0.76, "HSE06": 0.77}}], "other_atoms_within_4_Å": {"columns": "the atom (and its neighbours), its distance from the defect in Å, C_Q in MHz in the perfect film in r²SCAN, the same here in r²SCAN, LAK and HSE06, and η here in r²SCAN", "rows": ["Zn 62 (4 O and 1 H, was 4 O) 1.82 22.8 7.5 7.6 7.5 0.88", "O 105 (Ga2Zn) 2.29 5.71 5.10 4.69 5.32 0.42", "O 146 (In2Ga) 2.56 4.34 5.38 5.04 5.60 0.42", "O 142 (Ga3) 2.67 5.18 6.28 5.93 6.48 0.09", "O 93 (InGa2) 2.79 5.51 6.36 5.96 6.60 0.21", "O 73 (In2Ga) 2.82 5.15 5.79 5.44 6.03 0.06", "O 160 (GaZn2) 2.84 5.41 4.98 4.56 5.18 0.73", "Ga 37 (4 O) 2.92 15.1 12.3 12.3 13.0 0.44", "O 167 (InGaZn) 3.00 5.43 5.48 5.10 5.67 0.81", "O 97 (In3Zn) 3.00 -2.40 -2.17 -2.13 -2.16 0.69", "Ga 53 (4 O) 3.23 -20.5 -21.3 -21.3 -22.3 0.09", "In 1 (6 O) 3.39 131 143 141 149 0.73", "Ga 40 (4 O) 3.40 22.0 25.3 25.2 26.2 0.47", "Zn 65 (5 O) 3.73 18.5 22.2 22.7 22.4 0.46", "O 134 (In2Zn2) 3.75 -1.81 -2.27 -2.17 -2.36 0.21", "In 35 (5 O) 3.91 223 205 203 216 0.85", "Ga 43 (4 O) 3.98 7.2 6.2 6.2 6.6 0.72"]}, "run_times": ["r²SCAN ground state, with core levels and field gradients, in VASP, 2 runs (174 to 175 atoms): 596 to 828 s each on 16 vCPUs (AMD EPYC, Intel Xeon).", "LAK ground state, with core levels and field gradients, in VASP (175 atoms): 962 s on 16 vCPUs (AMD EPYC).", "HSE06 ground state, with core levels and field gradients, in VASP (175 atoms): 2,720 s on 16 vCPUs (Intel Xeon)."]}